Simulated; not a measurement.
{"step": "CH3CH* + O* → CH2CH* + OH*", "face": "Ir(211)", "about": "Part of a network of reactions for the thermal atomic layer deposition of Ir on itself. The slab was cut from the crystal at rev-vdW-DF2's lattice (a = 3.859 Å), and is 8.5 Å thick, with its lowest 50% of atoms held. It has (111) terraces three atoms wide, between (100) steps. In rev-vdW-DF2's tests of this slab with Cl, CO and an adatom, a finer k-mesh than the energies' moved an energy of adsorption by up to 0.008 eV (0.4%), a wider cell (where the site was the same) by 0.009 eV (0.5%), and more held layers by 0.02 eV (1.2%), where the percentages are of those energies' mean size.", "method": "Plane-wave PAW DFT in our DFT code. rev-vdW-DF2 made the structures and vibrations, from starts that learned potentials proposed, and r²SCAN+rVV10, optB88-vdW and RPBE are single points on those structures. optB88-vdW is close kin to rev-vdW-DF2, so their agreement shows little, and RPBE has no dispersion, so it binds large fragments too weakly. A star marks what is adsorbed. Each fragment is alone in its cell on a clean face, where a film that grows is crowded and rough. Energies are electronic, with no zero-point energy unless they say so. The slab is Ir72, with its lowest 36 atoms held, in a cell of 1.09 nm² by 25 Å, with a dipole correction. Its k-mesh is 2×2 shifted for structures and 3×3 shifted for energies, which are extrapolated from a Gaussian smearing of 0.2 eV. Each energy had a search for lower electronic states. rev-vdW-DF2's also tested for a magnet, and the other methods have spin only where it found one. Wavenumbers are with the slab held still, so by the reduced mass the stretch of a bond to one of its atoms is too low, by up to about half where that atom is much the lighter. Reactants and products are each at their lowest found, and apart, from runs that aren't among those timed here. Atoms count as bonded within 1.22 times the sum of their covalent radii plus 0.1 Å, and hollows of different stacking aren't told apart.", "search": "The learned potential PET-MAD began 18 scans and 40 guesses with the bonds half made, and refined the lowest, which it also tried at 24 other places. Another learned potential climbed from 32 copies of the lowest tops. DFT tried 4 of the lowest paths, and a lower one may exist. Moves between sites and conformers are taken to be faster than the step. One calculator jumped between all these structures, which is the likely cause of any warning on its trajectory's energy.", "known_errors": ["Against 15 barriers of small molecules on Ru, Rh, Ir and NiAl, derived from measurements (three are those of functionals that match molecular beams, one of them RPBE), the mean absolute error was 0.41 eV (46% of the mean size) in rev-vdW-DF2, 0.50 (55%) in r²SCAN+rVV10, 0.35 (39%) in optB88-vdW and 0.16 (18%) in RPBE. On average rev-vdW-DF2 put the 7 from the gas 0.56 eV (77%) too low, the 5 splittings on the surface 0.29 eV (31%) too low and the 3 recombinations 0.28 eV (22%) too high. In rev-vdW-DF2, 29 differences between them of over 0.2 eV (0.87 on average) were 58% off, and 86% had the right sign. So rev-vdW-DF2 missed our pass mark (0.2 eV and 25%, with differences under 50% off and 85% right in sign). RPBE met it. Trends between faces are barely tested. No measured case had a halogen, a precursor or a large ligand, or was on Mo or a silicide.", "A random 162 steps were searched again on PET-MAD alone, about three times as hard and from another seed. In rev-vdW-DF2 its top was over 0.1 eV lower (about 14% of a typical barrier) in 24, and that much higher in 11. Only 10 of the lower ones were converged saddles that lead to the products, and those were at most 0.5 eV lower.", "As a test of the program alone, VASP made r²SCAN+rVV10 single points on the same structures for 1099 steps of smaller fragments without spin. Its barriers differed from our DFT code's by a mean 0.004 eV (0.6% of their mean size), and by at most 0.03."], "outcome": "The top is a saddle that was converged on DFT's forces, with a negative curvature along its mode. DFT relaxations from its two sides gave the structures before and after it. Those could stop at 0.05 eV/Å, so either may be a shelf and no true minimum.", "top_above_the_reactants_eV": {"rev-vdW-DF2": 1.64, "r²SCAN+rVV10": 1.72, "optB88-vdW": 1.69, "RPBE": 1.83, "range": "0.19 eV, 11% of their mean size (0.08 eV without RPBE)"}, "reaction_energy_eV": {"rev-vdW-DF2": -0.27, "r²SCAN+rVV10": -0.39, "optB88-vdW": -0.22, "RPBE": -0.13, "range": "0.26 eV, 103% of their mean size (0.17 eV without RPBE)", "signs": "agree"}, "rates": {"about": "By transition-state theory, at kT/h over the highest in free energy of the top and the two sides, with no tunnelling, diffusion or count of equivalent paths. Where two fragments meet, a constant is per site, and is to be multiplied by both coverages. The adsorbate's atoms vibrate harmonically on a rigid slab, with imaginary modes and those under 50 cm⁻¹ raised to that, which understates the entropy of what is loosely bound.", "°C": [200, 300, 400], "forward": {"rev-vdW-DF2_zero_point_change_to_the_top_eV": -0.15, "rev-vdW-DF2_prefactor_over_the_top_at_300_°C_per_s": "2.6e+12", "log10_rate_constant_per_s": {"rev-vdW-DF2": [-3.5, -0.7, 1.3], "r²SCAN+rVV10": [-4.3, -1.4, 0.7], "optB88-vdW": [-4.0, -1.1, 1.0], "RPBE": [-5.5, -2.3, -0.1], "range": [2.0, 1.6, 1.4], "range_without_RPBE": [0.8, 0.7, 0.6]}}, "backward": {"rev-vdW-DF2_zero_point_change_to_the_top_eV": -0.17, "rev-vdW-DF2_prefactor_over_the_top_at_300_°C_per_s": "7.6e+12", "log10_rate_constant_per_s": {"rev-vdW-DF2": [-5.8, -2.5, -0.1], "r²SCAN+rVV10": [-7.9, -4.2, -1.6], "optB88-vdW": [-5.7, -2.4, -0.1], "RPBE": [-6.2, -2.8, -0.5], "range": [2.2, 1.8, 1.5], "range_without_RPBE": [2.2, 1.8, 1.5]}}}, "in_rev-vdW-DF2": {"apart": {"CH3CH*": "C to 2 Ir", "O*": "O to 2 Ir", "CH2CH*": "C to 2 Ir; C to 1 Ir", "OH*": "O to 2 Ir"}, "along_the_path": {"before": {"eV_against_the_top_on_the_structures_mesh": -1.45, "parting_C3–H4_Å": 1.1, "forming_H4–O7_Å": 2.97, "bonded": "C to 2 Ir; O to 2 Ir"}, "top": {"eV_against_the_top_on_the_structures_mesh": 0.0, "parting_C3–H4_Å": 1.5, "forming_H4–O7_Å": 1.21, "bonded": "C to 2 Ir; O to 2 Ir"}, "after": {"eV_against_the_top_on_the_structures_mesh": -1.64, "parting_C3–H4_Å": 3.85, "forming_H4–O7_Å": 0.98, "bonded": "C to 2 Ir; C to 1 Ir; O to 2 Ir"}}, "at_the_top": {"bonds_to_the_slab_Å": {"C1–Ir(s)": [2.12, 2.15], "O7–Ir(s)": [2.03, 2.04]}, "own_bonds_Å": {"C1–H2": 1.1, "C1–C3": 1.42, "C3–H5": 1.1, "C3–H6": 1.1, "H4–O7": 1.21}, "bader_charge_e": -0.73, "bader_charges_e": {"C1": -0.25, "H2": 0.05, "C3": -0.14, "H4": 0.41, "H5": 0.04, "H6": 0.05, "O7": -0.88}, "work_function_eV": {"clean": 5.53, "with_it": 5.24}, "d_band_centre_of_the_bonded_atoms_when_clean_eV": -1.9, "largest_move_of_a_slab_atom_Å": 0.1, "wavenumbers_cm-1": "1634i 78 134 217 272 372 434 444 501 546 836 907 951 1074 1169 1219 1345 1419 2935 2974 3062", "structure_Å": "C1 0.00 0.00 1.69; H2 -0.69 -0.53 2.36; C3 1.13 0.56 2.34; H4 1.93 -0.69 2.15; H5 1.07 0.77 3.41; H6 1.80 1.22 1.77; O7 2.06 -1.71 1.49; Ir(s) 0.72 -1.17 0.06; Ir(s) -1.30 0.57 0.07; Ir(s) 2.96 -2.86 0.08"}}, "run_times": ["a search for a fragment's poses with the learned potential PET-MAD (78 atoms): 177 s on 16 vCPUs (AMD EPYC).", "a search for a step's saddles with the learned potential PET-MAD (79 atoms): 1,609 s on 16 vCPUs (Intel Xeon).", "rev-vdW-DF2 search for a saddle and its ends in our DFT code, with the learned potential PET-MAD choosing the steps, 2 runs (79 atoms): 884 to 1,505 s each on 16 vCPUs (AMD EPYC, Intel Xeon).", "rev-vdW-DF2 relaxation of a slab in our DFT code (72 atoms): 37 s on 16 vCPUs (AMD EPYC).", "rev-vdW-DF2 single point on a slab in our DFT code, with a search for lower electronic states, 3 runs (72 to 79 atoms): 23 to 379 s each on 16 vCPUs (AMD EPYC).", "r²SCAN+rVV10 single point on a slab in our DFT code, with a search for lower electronic states, 2 runs (72 to 79 atoms): 120 to 374 s each on 16 vCPUs (AMD EPYC, Intel Xeon).", "optB88-vdW single point on a slab in our DFT code, with a search for lower electronic states, 2 runs (72 to 79 atoms): 48 to 60 s each on 16 vCPUs (AMD EPYC).", "RPBE single point on a slab in our DFT code, with a search for lower electronic states, 2 runs (72 to 79 atoms): 37 to 49 s each on 16 vCPUs (AMD EPYC).", "searches for saddles and their ends with a learned potential, and not DFT (79 atoms): 11 s on one shared H100.", "rev-vdW-DF2 force constants of an adsorbate by finite differences in our DFT code, 2 runs (79 atoms): 343 to 1,342 s each on 16 vCPUs (AMD EPYC, Intel Xeon)."]}